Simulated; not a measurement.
{"formula": "Fr2IBr", "space_group": "R-3m", "property": "spin–orbit splittings at the band edges", "method": {"name": "r²SCAN with spin–orbit coupling", "program": "dft", "known_error": "In our tests on 11 semiconductors with no atom heavier than tellurium, r²SCAN's split-off energies were typically 5% under the measured ones (in Carrier and Wei, arXiv:cond-mat/0403409), while its gaps are usually too narrow, and its spin splittings have had only one test against measurement (Sakano et al., arXiv:1205.3005)."}, "notes": ["The bands, and so the gap, were made self-consistent with spin–orbit coupling, with no atom moved.", "The crystal has an inversion, which with time reversal keeps every level twofold, so no band's spins are split.", "The remaining notes are on the crystal's structure and ground state.", "Nearly all the compounds of Fr from which the hull is built are copies of like elements' compounds, so a missing competing phase is likelier than usual.", "The gap of a halide in r²SCAN+rVV10 is typically 25 to 35% too narrow, by our tests.", "With spin–orbit coupling a gap in r²SCAN+rVV10 is usually too narrow, so it needn't be nearer the real one than the gap without."], "structure": {"cell": {"a": 5.366, "c": 26.287}, "sites": [["Fr", "6c", 0, 0, 0.2439], ["I", "3a", 0, 0, 0], ["Br", "3b", 0, 0, 0.5]], "relaxed_in": "r²SCAN+rVV10", "starting_structure": "a guess, made by putting other elements into another crystal's structure, with its cell estimated from like compounds, by learned potentials and a fit to DFT's volumes"}, "values": {"r²SCAN_gap_without_the_coupling_eV": 4.15, "r²SCAN_gap_with_the_coupling_eV": 3.84, "valence_top_at": "Γ", "conduction_bottom_at": "Γ", "valence_spin_splitting_meV": 0, "valence_spin_splitting_coefficient_α_eV_Å": 0, "conduction_spin_splitting_meV": 0, "conduction_spin_splitting_coefficient_α_eV_Å": 0}, "ground_state": {"method": "r²SCAN+rVV10", "program": "dft", "energy_above_hull_meV_per_atom": 58, "magnetic_order": "none"}, "notes_on_the_results": {"notes": ["Without the coupling, the valence edge at Γ has three levels within 151 meV. With it, the second pair of levels there lies 112 meV lower than the first, and the third 903 meV lower. The closest fit to one threefold level has a split-off energy of 838 meV. That doesn't count as a value, since without the coupling another level lies 703 meV lower, and the coupling here may be strong enough to mingle the two.", "Without the coupling, the conduction edge isn't a threefold level that lies clear of the other bands, so it gets no split-off energy."]}, "run_times": {"this_property": ["r²SCAN single point, 2 runs (4 atoms): 6 s (49 k-points) and 10 s (196 k-points) on 4 vCPUs (Intel Xeon).", "r²SCAN single point with band energies, 2 runs (4 atoms, 49 k-points): 5 s (bands at 3 k-points) and 10 s (bands at 35 k-points) on 4 vCPUs (Intel Xeon).", "r²SCAN+SOC single point with band energies (4 atoms, 49 k-points, with a search for the band edges over many further k-points): 36 s on 16 vCPUs (Intel Xeon).", "Together these used 12 vCPU-minutes."]}}